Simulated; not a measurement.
{"formula": "Ba2EuCl7", "space_group": "P2_1/c", "property": "electric field gradients and quadrupole couplings", "method": {"name": "r²SCAN+rVV10", "program": "dft", "known_error": "In our tests on 74 crystals, none a known magnet or with a U, 83 quadrupole couplings lay typically 10% from the measured ones, but small ones can be far off, and in four salts with nearly degenerate d orbitals Fe's Mössbauer splittings were mostly 1.6 to 3 times too large."}, "notes": ["The gradients are for atoms at rest. Vzz is the tensor's principal value of largest size. A coupling is the size of eQVzz/h, for the isotope's tabulated quadrupole moment Q (Stone, IAEA, INDC(NDS)-0833, 2021). A site's number counts its element's sites in the structure's order.", "Spin–orbit coupling is left out, which can move the gradients at and beside Eu. In our tests it moved some heavy elements' by next to nothing, and Bi's in Bi₂Se₃ by over half.", "The gradients are those of the magnetic state, whose order, uneven filling of the orbitals or slight distortion can give a site a gradient or an asymmetry that the structure's symmetry forbids. Where it makes a site's atoms differ, the largest is given. An NQR line leaves out the hyperfine field of that order, which would split it.", "The remaining notes are on the crystal's structure and ground state.", "r²SCAN puts Eu's filled 4f levels too high, which narrows the gap of a compound of divalent Eu or closes it, and its volume can be 5% too small. It also binds trivalent Eu too weakly, by about 0.6 eV for each Eu atom beyond its usual error, in our test against measurement.", "Beside the open 4f shell of trivalent Ce, Eu or Yb, the gap in r²SCAN+rVV10 usually opens at the 4f levels, and was 4 to 8 times too narrow in our tests on five oxides.", "r²SCAN+rVV10 can choose the wrong magnetic order, or give one to a crystal that really has none."], "caution": "Some of these results are doubtful; see the notes after them.", "structure": {"cell": {"a": 6.76, "b": 15.627, "c": 10.562, "beta": 90.84}, "sites": [["Ba", "4e", 0.2344, 0.062, 0.3254], ["Ba", "4e", 0.2332, 0.7217, 0.4483], ["Eu", "4e", 0.2881, 0.1251, 0.7859], ["Cl", "4e", 0.0102, 0.2419, 0.3059], ["Cl", "4e", 0.0106, 0.1036, 0.584], ["Cl", "4e", 0.2094, 0.5455, 0.2861], ["Cl", "4e", 0.2179, 0.1435, 0.0387], ["Cl", "4e", 0.3473, 0.57, 0.6215], ["Cl", "4e", 0.4936, 0.604, 0.9312], ["Cl", "4e", 0.4942, 0.7265, 0.2025]], "relaxed_in": "r²SCAN+rVV10", "starting_structure": "a measured one from the Crystallography Open Database"}, "values": {"sites": {"Ba1": {"Vzz_1e21_V_per_m2": -3.74, "asymmetry": 0.98, "isotope": "137Ba", "quadrupole_coupling_size_MHz": 21.4, "highest_NQR_line_MHz": 12.3}, "Ba2": {"Vzz_1e21_V_per_m2": -4.7, "asymmetry": 0.83, "isotope": "137Ba", "quadrupole_coupling_size_MHz": 26.8, "highest_NQR_line_MHz": 14.9}, "Eu": {"Vzz_1e21_V_per_m2": null}, "Cl1": {"Vzz_1e21_V_per_m2": 3.54, "asymmetry": 0.42, "Vzz_axis": "towards a neighbouring Eu", "isotope": "35Cl", "quadrupole_coupling_size_MHz": 7.0, "highest_NQR_line_MHz": 3.6}, "Cl2": {"Vzz_1e21_V_per_m2": 3.46, "asymmetry": 0.52, "Vzz_axis": "towards a neighbouring Eu", "isotope": "35Cl", "quadrupole_coupling_size_MHz": 6.83, "highest_NQR_line_MHz": 3.57}, "Cl3": {"Vzz_1e21_V_per_m2": -3.93, "asymmetry": 0.93, "Vzz_axis": "at 88° to its shortest bond (to Eu)", "isotope": "35Cl", "quadrupole_coupling_size_MHz": 7.76, "highest_NQR_line_MHz": 4.41}, "Cl4": {"Vzz_1e21_V_per_m2": -4.45, "asymmetry": 0.86, "Vzz_axis": "at 88° to its shortest bond (to Eu)", "isotope": "35Cl", "quadrupole_coupling_size_MHz": 8.78, "highest_NQR_line_MHz": 4.9}, "Cl5": {"Vzz_1e21_V_per_m2": -5.4, "asymmetry": 0.11, "Vzz_axis": "at 79° to its shortest bond (to Eu)", "isotope": "35Cl", "quadrupole_coupling_size_MHz": 10.7, "highest_NQR_line_MHz": 5.35}, "Cl6": {"Vzz_1e21_V_per_m2": 3.32, "asymmetry": 0.83, "Vzz_axis": "at 13° to its shortest bond (to Eu)", "isotope": "35Cl", "quadrupole_coupling_size_MHz": 6.55, "highest_NQR_line_MHz": 3.63}, "Cl7": {"Vzz_1e21_V_per_m2": 3.3, "asymmetry": 0.77, "Vzz_axis": "towards a neighbouring Eu", "isotope": "35Cl", "quadrupole_coupling_size_MHz": 6.52, "highest_NQR_line_MHz": 3.57}}}, "ground_state": {"method": "r²SCAN+rVV10", "program": "dft", "energy_above_hull_meV_per_atom": 21, "magnetic_order": "ferromagnetic", "kind_of_order_is_decided_in_this_method": false}, "notes_on_the_results": {"notes": ["In 10²¹ V/m², Vzz comes out as −6.05 (asymmetry 0.99) at Eu. That isn't given as a value, since the f shell isn't half full, and this calculation can't be relied on for which of its orbitals are filled.", "By Löwdin's projections, Cl3's p orbital along the axis of Vzz holds 1.86 electrons, and the two across it 1.80 each on average; Cl4's p orbital along the axis of Vzz holds 1.87 electrons, and the two across it 1.80 each on average; Cl5's p orbital along the axis of Vzz holds 1.88 electrons, and the two across it 1.79 each on average. These counts move charge from anions to cations, so they compare only between sites with like neighbours, and to about 0.03 electron. In our tests an imbalance of under 0.2 electron followed the gradient poorly.", "Where the asymmetry is near 1, Vzz's sign and axis say little.", "The remaining notes are on the crystal's structure and ground state.", "Learned potentials relaxed some other structures of this formula and put them higher, and DFT didn't calculate them, so one may still be lower.", "Its Eu has a moment of about 6 μB, which marks it as trivalent, or nearly so. The real trivalent ion has no moment in its ground state, since its orbital moment, which is left out here, cancels its spin. r²SCAN+rVV10 also puts its one empty majority-spin 4f level at or just above the Fermi level, which closes any real gap or makes it far too narrow.", "The magnetic order is undecided, since the lowest states are too close to rank with confidence.", "The gap depends on the order: in r²SCAN+rVV10 and on the same k-points, another state, with opposed spins and no net moment, has a gap that is 0.07 eV wider."]}, "run_times": {"this_property": ["r²SCAN+rVV10 single point with electric field gradients (40 atoms, 48 k-points, spin-polarised): 7.4 min on 16 vCPUs (AMD EPYC).", "r²SCAN+rVV10 single point (40 atoms, 48 k-points, spin-polarised): 6.7 min on 16 vCPUs (AMD EPYC).", "Together these used 3.8 vCPU-hours."]}}